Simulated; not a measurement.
{"formula": "BiCrO4", "space_group": "Fddd", "property": "orbital make-up of the electronic states", "method": {"name": "r²SCAN+U (U = 1 eV on Cr), with Löwdin's projections of the states", "program": "our DFT code", "known_error": "In our tests on eleven compounds of Cr to Ni, VASP's U, which acts on other orbitals than our DFT code's, gave the d states 1 to 9 points more of the valence edge, in one made the lowest empty state another band's, and moved the d states' centre up by up to 0.4 eV and the anion's p down by up to 0.6 in the five where those were compared, while another choice of orbitals often changes a share by 10 to 60% of itself."}, "notes": ["Our DFT code projects the states on free atoms' orbitals, made orthogonal by Löwdin's method, and our own script averages over energy, so counts and shares are approximate.", "A shell's centre is the mean energy of the middle 80% of its filled states, over all its element's atoms, and its marks are the means around their 10% and 90% points. Its count includes its share of the bonds, so a formally empty shell has one too.", "What a shell has below the lowest energy that is counted, as in the 2s bands of N, O and F, is left out, so its count can be short.", "Energies are from the Fermi level, and states are counted down to −12 eV, or −17 for Bi 6s. A shell may have gaps between its marks, so its centre is a mean and needn't be a level. Weight in a distant band can pull a mark far out, and the centre too.", "The U lowers the filled states of the shell that it acts on and raises the empty ones, so these figures depend on its size.", "Densities of states are of both spins, and are converged to about 5%, except beside narrow peaks and in dips. Those at the Fermi level are averaged over about 0.1 eV, so beside a steep edge they take in its tail.", "The rest of the states lies in shells that aren't named, such as most elements' outer s, or in no orbital, as between the atoms. Most metals' empty p shells aren't projected on, so their neighbours' counts and shares take in part of that weight.", "These states are calculated without spin–orbit coupling, which would split Bi 6p.", "The remaining notes are on the crystal's structure and ground state.", "r²SCAN+U can choose the wrong magnetic order, or give one to a crystal that really has none."], "caution": "The crystal's structure or ground state is in some doubt; see the notes after the results.", "structure": {"origin_choice": 2, "cell": {"a": 6.407, "b": 10.08, "c": 10.498}, "sites": [["Bi", "8a", 0.125, 0.125, 0.125], ["Cr", "8b", 0.125, 0.125, 0.625], ["O", "32h", 0.0461, 0.2798, 0.9587]], "relaxed_in": "r²SCAN+U (U = 1 eV on Cr)", "starting_structure": "a calculated one from the Materials Project"}, "values": {"filled_shells": {"Bi 6s": {"electrons_per_atom": 1.8, "centre_eV": -9.43, "lower_mark_eV": -11.4, "upper_mark_eV": -2.7}, "Bi 6p": {"electrons_per_atom": 1.1, "centre_eV": -5.84, "lower_mark_eV": -6.9, "upper_mark_eV": -2.8}, "Cr 3d": {"electrons_per_atom": 3.9, "centre_eV": -4.96, "lower_mark_eV": -6.7, "upper_mark_eV": -1.3}, "O 2p": {"electrons_per_atom": 4.8, "centre_eV": -4.32, "lower_mark_eV": -6.6, "upper_mark_eV": -2.6}}, "states_at_the_fermi_level_per_eV_per_atom": 0.1, "mean_states_per_eV_per_atom_in_ranges_from_the_fermi_level": {"−1.5 to 0 eV": 0.11, "−0.3 to 0 eV": 0.16, "0 to 0.3 eV": 0.2, "0 to 1.5 eV": 0.23}, "shares_at_the_fermi_level_percent": {"Cr 3d": 52, "O 2p": 39, "Bi 6p": 4, "the rest": 6}, "states_at_the_fermi_level_per_eV_per_atom_of_its_element": {"Bi 6s": 0.003, "Bi 6p": 0.022, "Cr 3d": 0.31, "O 2p": 0.059}}, "ground_state": {"method": "r²SCAN+U", "program": "our DFT code", "energy_above_hull_meV_per_atom": 69, "magnetic_order": "ferromagnetic"}, "notes_on_the_results": {"notes": ["Within 1.5 eV of the Fermi level the density of states, per eV and atom and averaged over about 0.1 eV, is highest (0.55) at the upper end of that range. Unaveraged, it is under 0.002, as in a gap or a very light band, from about −1.89 to −1.14 eV.", "The remaining notes are on the crystal's structure and ground state.", "Another structure of this formula, one built by analogy with a form of BiVO₄, in space group I4_1/a, lies 7 meV per atom below the crystal.", "The electrons with a U may settle in several states, and this is the lowest that a search found in this cell.", "The crystal comes out as a metal with its U, which suits insulators: a U favours moments, and an order of charges or orbitals that would open a gap can be missed.", "Spin–orbit coupling takes the ground state's density of states at the Fermi level from 0.10 to 0.13 per eV per atom."]}, "run_times": {"this_property": ["Our DFT code, r²SCAN+U single point with density of states (12 atoms, 8×8×8 k-mesh, 14×14×14 k-mesh for the density of states, spin-polarised): 1.7 min on 16 vCPUs (Intel Xeon)."]}}